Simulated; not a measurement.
{"formula": "Be2SiO4", "space_group": "R-3", "property": "relaxed structure and ground state", "method": {"name": "revPBE+D3", "program": "dft", "in_general": "The crystal is relaxed with density functional theory in a plane-wave PAW code, using revPBE+D3, with spin. That is revPBE, a GGA functional, with the D3(BJ) correction for dispersion forces. DFT starts from a learned potential's guess (PET-MAD or PET-OMat) where that lies near the starting structure, and from the starting structure too where the guess goes far. A few collinear magnetic orders are tried wherever a moment survives, and the relaxation keeps the starting symmetry unless such an order lowers it. All this is at 0 K, for perfectly ordered crystals, without zero-point energy, spin–orbit coupling or a Hubbard U."}, "structure": {"cell": {"a": 12.485, "c": 8.261}, "sites": [["Be", "18f", 0.0163, 0.2104, 0.4157], ["Be", "18f", 0.0181, 0.2122, 0.0843], ["Si", "18f", 0.0165, 0.2119, 0.7499], ["O", "18f", 0.0005, 0.6677, 0.5834], ["O", "18f", 0.0874, 0.2089, 0.584], ["O", "18f", 0.088, 0.2096, 0.2498], ["O", "18f", 0.0885, 0.2101, 0.9159]], "relaxed_in": "revPBE+D3", "starting_structure": "a measured one from the Crystallography Open Database", "before_relaxation": {"space_group": "R-3", "cell": {"a": 12.472, "c": 8.251}, "sites": [["Be", "18f", 0.0159, 0.2102, 0.4156], ["Be", "18f", 0.0178, 0.2119, 0.0846], ["Si", "18f", 0.016, 0.2116, 0.7499], ["O", "18f", 0.0001, 0.6672, 0.5834], ["O", "18f", 0.0866, 0.2089, 0.5849], ["O", "18f", 0.0885, 0.2097, 0.2497], ["O", "18f", 0.0878, 0.2101, 0.915]]}}, "values": {"volume_Å3_per_atom": 8.85, "density_g_per_cm3": 2.95, "formation_energy_eV_per_atom": -2.671, "band_gap_eV": 6.11, "least_direct_gap_eV": 6.16, "magnetic_order": "none"}, "measured": ["Measured at an unlisted temperature: a = 12.472 Å and c = 8.251 Å (Downs and Gibbs, American Mineralogist 72, 769, 1987; COD 9001088). The relaxed volume is 0.3% larger. In the measured cell, the relaxed fractional coordinates put every atom within 0.02 Å of its measured place."], "notes_on_the_results": {"notes": ["Relaxed Be₂SiO₄: space group R-3, 42 atoms in the primitive cell, 8.85 Å³ per atom, 2.95 g/cm³", "Neighbours: Be1 and Be2 have 4 O at 1.63 to 1.65 Å [BeO₄ tetrahedron, angles 108 to 114°]. Si has 4 O (3 at 1.64 and 1 at 1.65 Å) [SiO₄ tetrahedron]. O1, O2, O3 and O4 have 2 Be at 1.63 to 1.65 Å and 1 Si at 1.64 to 1.65 Å. The shortest Be–Be distance is 2.74 Å, Be–Si 2.76 Å and Si–Si 3.71 Å.", "Formation energy: −2.671 eV per atom, from hcp Be (space group P6_3/mmc), Si (space group Fd-3m) and O₂ molecules.", "Magnetism: no moments survive from a start with parallel spins.", "Band gap (revPBE+D3): 6.11 eV, indirect, from a point near k = (0, 0, 0.33) to Γ. At their nearest, the two edges' k-points lie 0.25 Å⁻¹ apart. The least direct gap is 6.16 eV, at Γ. Here k is in the reciprocal axes of the conventional cell."]}, "run_times": {"this_calculation": ["The learned potential PET-MAD, first guess at the structure, which DFT may not use (42 atoms): 22 s on 4 vCPUs (AMD EPYC).", "revPBE+D3 single point (42 atoms, 3×3×3 k-mesh, spin-polarised): 8 s on 4 vCPUs (AMD EPYC).", "revPBE+D3 single point (42 atoms, 5×5×5 k-mesh): 10 s on 16 vCPUs (AMD EPYC).", "revPBE+D3 relaxation (42 atoms, 3×3×3 k-mesh, 5 steps): 5 s on 16 vCPUs (AMD EPYC).", "revPBE+D3 single point with band energies (42 atoms, 3×3×3 k-mesh, bands at 51 k-points): 10 s on 16 vCPUs (Intel Xeon).", "revPBE+D3 single point with band energies (42 atoms, 3×3×3 k-mesh, bands at 10 k-points): 6 s on 4 vCPUs (AMD EPYC).", "s-dftd3, D3 dispersion energies at several volumes (42 atoms): 2 s on 4 vCPUs (AMD EPYC).", "Together these used 9.2 vCPU-minutes."]}}